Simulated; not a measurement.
{"formula": "ErCoGa5", "space_group": "P4/mmm", "property": "optical response and colour of a metal", "method": {"name": "r²SCAN", "program": "our DFT code", "known_error": "In our tests on 21 metals, its reflectance near 633 nm missed the measured one by 4 percentage points in the median, but by 19 to 28 in copper, TiN and AuAl₂, and in an earlier test by 38 in VN."}, "notes": ["The spectrum is that of independent particles, without local fields or spin–orbit coupling. The free electrons' damping isn't calculated, but taken as 0.1 eV. The transitions between bands are smeared by 0.1 eV, and their lifetimes, which would smooth peaks and dips, are left out.", "A reflectance is a flat surface's at normal incidence, and the colour is that of its mirror reflection in daylight. They and ε are means over polarisations. The film is free-standing and has that mean ε, and the sunlight is AM1.5G. The sphere is far smaller than the wavelength, and a value for a range is a mean over photon energy. The dip is the lowest clear local minimum from 390 to 750 nm, and its place is only rough.", "The 4f electrons of Er are held in the core, so every transition from or to them is missing.", "The lowest plasmon is taken as the first energy at which ε₁ rises through zero with an ε₂ under 2, or under 5 if that zero is sharp. The strongest peak of energy loss can lie far higher. Over 8 eV ε₁ often grazes zero, so the plasmon can be many eV wide, and another zero could have counted. Its energy hasn't been tested against measurement.", "The remaining notes are on the crystal's structure and ground state.", "Er is calculated as trivalent, with its 4f electrons held in the core, so their moment and levels are left out. Its PAW file is pslibrary's, regenerated with an added f projector that was set by agreement with VASP."], "values": {"unscreened_plasma_energy_of_free_electrons_eV": 4.83, "least_unscreened_plasma_energy_over_polarisations_eV": 3.7, "polarisation_of_plasmon_and_onset": "across c", "lowest_plasmon_eV": 14.99, "interband_onset_eV": null, "reflectance_percent": {"450 nm": 62, "550 nm": 53, "633 nm": 51, "650 nm": 52}, "permittivity_at_633_nm": {"ε1": 7.9, "ε2": 23}, "dip_in_reflectance": {"wavelength_nm": 620, "reflectance_percent": 51}, "interband_ε2": {"0.5 eV": 35, "0.75 eV": 33, "1 eV": 28, "1.25 eV": 25, "1.5 eV": 23, "2 eV": 23, "3 eV": 23, "5 eV": 8.0}, "colour_CIELAB": {"L*": 78, "a*": 0, "b*": -8, "C*": 8}, "sunlight_absorbed_by_an_opaque_piece_percent": 41, "daylight_through_a_10_nm_film_percent": 16, "width_of_hyperbolic_range_eV": 0.0, "absorption_of_a_small_sphere_in_water_um2_per_um3": {"400 to 700 nm": 9.2, "700 to 1350 nm": 5.2}, "mean_interband_ε2_from_800_to_2500_nm": 29}, "structure": {"cell": {"a": 4.164, "c": 6.718}, "sites": [["Er", "1a", 0, 0, 0], ["Co", "1b", 0, 0, 0.5], ["Ga", "1c", 0.5, 0.5, 0], ["Ga", "4i", 0, 0.5, 0.3104]], "relaxed_in": "r²SCAN", "starting_structure": "a calculated one from the Materials Project"}, "ground_state": {"method": "r²SCAN", "program": "our DFT code", "energy_above_hull_meV_per_atom": 0, "magnetic_order_without_4f_moments": "none"}, "notes_on_the_results": {"notes": ["The free electrons' plasma energy is 4.83 eV (5.3 across c and 3.7 along c). The plasmon is given for light polarised across c, where the crystal conducts best. That polarisation's ε₁ first rises through zero at 1.46 eV, but with an ε₂ of 21 that is too damped to count as a plasmon. The lowest zero that is sharp, or has little loss, is the plasmon at 14.99 eV.", "Up to 8 eV, the mean ε₂ of the transitions between bands has a local peak of 33 at 2.6 eV. For light polarised across c, the ε₂ of the transitions between bands is already over 1 at 0.3 eV, the lowest energy that is looked at, so no onset is given. A clear window, in which it stays under 1 just above the plasmon, is looked for only where the plasmon lies under 5 eV.", "At 633 nm, depending on the polarisation, it reflects 48% across c and 57% along c, a contrast of 9 points.", "The absorption of a small sphere of it in water has no strong, clear peak between 0.5 and 5 eV, but rises to 66 μm² per μm³ by 5 eV. The sphere's plasmon needs ε₁ near −3.5 and a small ε₂.", "From 0.65 eV to 1.45 eV, ε₁ is negative for one polarisation and positive for another, and that is the widest of several such stretches. But to count as hyperbolic it has to be larger in size than ε₂ in both, and no such range is 0.05 eV wide. Within that stretch it comes nearest at 1.04 eV, where ε is −10 + 28i across c and 12 + 33i along c."]}, "run_times": {"this_property": ["Our DFT code, r²SCAN single point with independent-particle optics (7 atoms, 512 k-points, 46 empty bands): 4.5 min on 4 vCPUs (AMD EPYC)."]}}